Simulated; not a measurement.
{"formula": "BaLuCuFeO5", "space_group": "P4mm", "property": "piezoelectric response", "method": {"name": "r²SCAN+U (U = 2.5 eV on Fe), from the Berry phases and stresses of strained cells, the Born charges and the vibrations at Γ, at 0 K, with those charges from Berry phases, and with the electronic permittivity in HSE06, in its magnetic order", "program": "dft", "known_error": "In our tests of r²SCAN on three crystals like wurtzite, d₃₃ was 2 to 20% from the measured one, and a soft crystal's coefficients, or those whose electrons' and atoms' parts largely cancel, can be much further off; none of those tests was on a magnet."}, "notes": ["Perturbation theory here doesn't take r²SCAN with spin, so the electronic permittivity, on which k² and g rest in part, is HSE06's. In our tests HSE06's electronic permittivity was 5% below the measured one in MnO, and 7 to 25% below PBEsol+U's in four oxides.", "The coefficients are the independent ones of one domain, in Voigt's notation, with x along a and y in the plane of a and b. e is for a held strain, and d for a free crystal. Both change sign in the inverted crystal.", "The remaining notes are on the crystal's structure and ground state.", "r²SCAN binds monovalent Cu in oxides too weakly against divalent Cu and the metal, by about 0.1 eV for each Cu atom in our test against measurement. So it makes Cu₂O unstable against CuO and Cu, though the real one is stable.", "r²SCAN+U can choose the wrong magnetic order, or give one to a crystal that really has none."], "caution": "The crystal's structure or ground state is in some doubt; see the notes after the results.", "values": {"largest_longitudinal_e_C_per_m2": 2.32, "largest_longitudinal_d_pC_per_N": 28.3, "largest_shear_d_pC_per_N": 23.5, "size_of_hydrostatic_d_pC_per_N": 20.1, "largest_longitudinal_g_mV_m_per_N": 125, "largest_thickness_coupling_k2_percent": 24.4, "largest_shear_thickness_coupling_k2_percent": 15.4, "largest_clamped_film_e31f_C_per_m2": 1.44, "largest_harvesting_figure_GPa": 9.7, "e_C_per_m2": {"e15": 0.46, "e31": 0.17, "e33": 2.32}, "d_pC_per_N": {"d15": 9.0, "d31": -4.1, "d33": 28.3}, "elastic_constants_GPa": {"C11": 281, "C12": 168, "C13": 71.6, "C33": 103, "C44": 50.5, "C66": 130}}, "structure": {"cell": {"a": 3.834, "c": 7.784}, "sites": [["Ba", "1a", 0, 0, 0], ["Lu", "1a", 0, 0, 0.4647], ["Cu", "1b", 0.5, 0.5, 0.26], ["Fe", "1b", 0.5, 0.5, 0.7043], ["O", "1b", 0.5, 0.5, 0.9424], ["O", "2c", 0.5, 0, 0.2809], ["O", "2c", 0.5, 0, 0.6346]], "relaxed_in": "r²SCAN+U (U = 2.5 eV on Fe)", "starting_structure": "a calculated one from the Materials Project"}, "ground_state": {"method": "r²SCAN+U", "program": "dft", "energy_above_hull_meV_per_atom": 2, "magnetic_order": "antiferromagnetic"}, "notes_on_the_results": {"notes": ["The longitudinal e is largest in size along c, at +2.32 C/m². Of that, −0.22 comes from the electrons with the atoms held, and +2.54 from the atoms' shifts.", "A plate's most nearly longitudinal thickness vibration has a coupling k² of up to 24.4%, with the plate's normal along c. Along it, the static permittivity with the cell held is 18.3, and the stiffness against stretching is 103 GPa. A shear thickness vibration's k² is up to 15.4%, with the normal along (x, y, z) = (0.40, 0.40, 0.82). Its motion is along (x, y, z) = (−0.40, −0.40, 0.82), with an e of 1.24 C/m² in size and a stiffness at zero field of 52.8 GPa. The static permittivity along that normal is 18.1.", "In a film that its substrate holds in the plane, the transverse coefficient e₃₁,f, which is the charge on its faces for a stretch in the plane, is up to 1.44 C/m² in size, with the film's normal along c. With that normal, e₃₁,f is −1.44 C/m² for any stretch in the plane. Of the −1.44, +0.32 comes from the electrons with the atoms held, and −1.76 from the atoms' shifts. The harvesting figure e₃₁,f²/ε is up to 9.7 GPa, with the normal along c, where the film's relative permittivity is 24.2.", "In size, the largest longitudinal d is 28.3 pC/N, along c. The largest voltage coefficient g of a plate with electrodes on its faces, which is d over the free crystal's permittivity, both along its normal, is 125 mV m/N, along c. The largest shear coefficient of any cut is 23.5 pC/N in size, with the field along any direction 39° from c, and the shear in a plane that contains the field. The hydrostatic coefficient, which is the polarisation that an equal pressure on all sides gives, is 20.1 pC/N in size. For a field along the polar axis, in whichever sense gives the larger result, the least of the three principal strain coefficients is −4.1 pC/N.", "For comparison, the crystal was relaxed again and calculated wholly in PBEsol, with a U of 7 eV on Cu and 3.5 eV on Fe. Its volume there is 1.6% smaller. Its gap on the k-mesh is then 0.85 eV. That gives a largest longitudinal e of 2.32 C/m² and d of 21.5 pC/N. That relaxation, and any run in PBEsol with phonons or Berry phases, count in this record's times, but not in its values.", "The remaining notes are on the crystal's structure and ground state.", "The crystal has moments on Cu, which has no U, and in our tests on such compounds the gap in r²SCAN+U was typically a third of HSE06's."]}, "run_times": {"this_property": ["r²SCAN+U finite-difference Γ-point phonons with their ground state (18 atoms, 100 k-points, spin-polarised): 3.5 min on 16 vCPUs (AMD EPYC).", "r²SCAN+U single point with Berry-phase polarisation, 27 runs (18 atoms, spin-polarised): from 19 s to 90 s (both of those: 7×7×7 k-mesh) on 16 vCPUs (AMD EPYC), summing to 19 min.", "HSE06 single point (18 atoms, 32 k-points, spin-polarised): 45 s on 16 vCPUs (AMD EPYC).", "HSE06 DFPT permittivity and Born charges with their ground state (18 atoms, 32 k-points, further k-points of its own for the field's response, spin-polarised): 3.0 min on 32 vCPUs (AMD EPYC).", "PBEsol+U single point, 6 runs (18 atoms, spin-polarised): from 11 s (32 k-points, light settings) to 48 s (256 k-points) on 4 vCPUs (AMD EPYC), summing to 2.4 min.", "PBEsol+U search for the lowest filling of the orbitals, 2 runs (18 atoms, 16 k-points, spin-polarised, light settings): 13 to 50 s each on 4 vCPUs (AMD EPYC).", "PBEsol+U relaxation (18 atoms, 100 k-points, spin-polarised, 7 steps): 17 s on 16 vCPUs (AMD EPYC).", "PBEsol+U single point with band energies (18 atoms, 200 k-points, bands at 62 k-points, spin-polarised): 22 s on 16 vCPUs (AMD EPYC).", "PBEsol+U single point with band energies (18 atoms, 200 k-points, bands at 13 k-points, spin-polarised): 37 s on 4 vCPUs (AMD EPYC).", "PBEsol+U DFPT Γ-point phonons, permittivity and Born charges with their ground state (18 atoms, 100 k-points, further k-points of its own for the field's response, spin-polarised): 1.9 min on 16 vCPUs (AMD EPYC).", "PBEsol+U single point with Berry-phase polarisation (18 atoms, 6×6×6 k-mesh, spin-polarised): 30 s on 4 vCPUs (AMD EPYC).", "PBEsol+U single point with Berry-phase polarisation, 4 runs (18 atoms, 6×6×6 k-mesh, spin-polarised): 18 to 22 s each on 16 vCPUs (AMD EPYC), summing to 81 s.", "Together these used 9.1 vCPU-hours."]}}